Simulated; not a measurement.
{"formula": "KBe2CrF8", "space_group": "R-3", "property": "effective masses", "method": {"name": "r²SCAN+U without spin–orbit coupling or phonons, as the bare bands' conductivity masses, averaged over each edge's carriers at 300 K", "program": "The DFT code and BoltzTraP2 26.3.1"}, "notes": ["A carrier's mass is the harmonic mean over directions.", "The distance to the next band is the least at one k-point, among the states within 0.1 eV of the edge.", "A density-of-states mass is that of one band with both spins which would hold as many carriers.", "The moments are held in their order, which a real crystal may have lost at 300 K. Another order, even of nearly the same energy, can halve or double a heavy mass.", "Values are capped at 50 mₑ. A heavier mass is only rough, and the interpolation's noise can make it far too light.", "These masses can depend strongly on the U, and with the same U two codes differed by a quarter in one of our tests. Real carriers in such a crystal may hop as small polarons, which are left out.", "Coordinates of k are in the reciprocal axes of the conventional cell.", "The remaining notes are on the crystal's structure and ground state.", "In our tests on five chlorides and bromides, the gap in r²SCAN with a U was up to 1.5 eV too narrow. We have tested no fluoride, whose gap may be several eV too narrow.", "r²SCAN+U can choose the wrong magnetic order, or give one to a crystal that really has none."], "caution": "Some of these results are doubtful; see the notes after them.", "values": {"electron_mass_mₑ": "over 50", "electron_masses_by_direction_mₑ": {"in the ab plane": "over 50", "along c": "over 50"}, "electron_density_of_states_mass_mₑ": 35, "effective_density_of_conduction_states_at_300_K_per_cm3": 5.3e+21, "conduction_bottom_at": "zone-boundary point k = (0, 0.5, 1)", "distance_to_the_next_conduction_band_of_its_spin_eV": 0.0, "distance_to_the_conduction_bottom_of_the_other_spin_eV": 0.82, "hole_mass_mₑ": "over 50", "hole_masses_by_direction_mₑ": {"in the ab plane": 46, "along c": "over 50"}, "hole_density_of_states_mass_mₑ": 26, "effective_density_of_valence_states_at_300_K_per_cm3": 3.3e+21, "valence_top_at": "zone-boundary point k = (0.5, 0, 0.5)", "distance_to_the_next_valence_band_of_its_spin_eV": 0.07, "distance_to_the_valence_top_of_the_other_spin_eV": 1.12}, "structure": {"cell": {"a": 4.725, "c": 23.387}, "sites": [["K", "3a", 0, 0, 0], ["Be", "6c", 0, 0, 0.2398], ["Cr", "3b", 0, 0, 0.5], ["F", "6c", 0, 0, 0.303], ["F", "18f", 0.0098, 0.3716, 0.8819]], "relaxed_in": "r²SCAN+U (U = 1 eV on Cr)", "starting_structure": "a calculated one from the Alexandria database"}, "ground_state": {"method": "r²SCAN+U", "program": "dft", "energy_above_hull_meV_per_atom": 11, "magnetic_order": "ferromagnetic", "kind_of_order_is_decided_in_this_method": false}, "notes_on_the_results": {"notes": ["Electrons, whose edge lies at the zone-boundary point k = (0, 0.5, 1): 120 mₑ in the ab plane and 780 along c, with a harmonic mean of 170. Their density-of-states mass, that of one band with both spins which would hold as many carriers as all their valleys do, is 35.3 mₑ. At the edge's own wavevector, the next band of its spin lies 0.05 eV higher. Among the states within 0.1 eV of the edge, that vertical distance falls to zero. The other spin's edge lies about 0.82 eV higher.", "The valence band comes within 0.02 eV of its top at the zone-boundary point k = (0, 0.5, 1) too.", "Holes, whose edge lies at the zone-boundary point k = (0.5, 0, 0.5): 46.1 mₑ in the ab plane and 1800 along c, with a harmonic mean of 68. Their band comes within 0.02 eV of that edge at the zone-boundary point k = (0, 0.5, 1), where the gap counts as direct. Their density-of-states mass, that of one band with both spins which would hold as many carriers as all their valleys do, is 25.9 mₑ. At the edge's own wavevector, the next band of its spin lies 0.10 eV lower. Among the states within 0.1 eV of the edge, that vertical distance falls to about 0.07 eV. The other spin's edge lies about 1.12 eV lower.", "The remaining notes are on the crystal's structure and ground state.", "The magnetic order is undecided, since the lowest states are too close to rank with confidence."], "on_the_method": {"known_error": "We have no test on magnets or on bands as narrow as its electrons' and holes', whose masses depend strongly on the functional and the U, and whose real carriers often hop as small polarons."}}, "run_times": {"this_property": ["r²SCAN+U single point with band energies, 5 runs (12 atoms, 256 k-points, spin-polarised): from 8 s (bands at 1 k-point) to 24 s (bands at 320 k-points) on 16 vCPUs (Intel Xeon), summing to 75 s.", "BoltzTraP2, band interpolation and Boltzmann transport (12 atoms, 5 bands, 68 irreducible k-points): 4 s on 4 vCPUs (AMD EPYC).", "Together these used 20 vCPU-minutes."]}}